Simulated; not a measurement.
{"formula": "TiTaSbO6", "space_group": "P-1", "property": "elastic stiffness", "method": {"name": "r²SCAN, from the stresses under strains of about 1% with the atoms relaxed, at 0 K", "program": "dft", "known_error": "In our tests of r²SCAN on semiconductors and insulators without moments, the bulk modulus was typically 6% from the measured one (167 crystals), and the shear modulus 4%, mostly too high (57)."}, "notes": ["The constants are the independent ones, in Voigt's notation, with x along a and y in the plane of a and b.", "The first three moduli are a polycrystal's, as Hill's means of Reuss's and Voigt's bounds, and they give the sound speeds and the Debye temperature. The hydrostatic bulk modulus is a single crystal's, in the limit of zero pressure. The minimum conductivity is Cahill's estimate of what vibrations alone would carry in the same solid fully disordered, at high temperature, and isn't the crystal's.", "An elastically stable crystal can still have unstable vibrations.", "The values leave out spin–orbit coupling.", "The remaining notes are on the crystal's structure and ground state.", "The gap in r²SCAN is typically 20 to 30% too narrow, by our tests."], "structure": {"cell": {"a": 4.837, "b": 5.507, "c": 8.65, "alpha": 91.55, "beta": 106.26, "gamma": 90.38}, "sites": [["Ti", "2i", 0.0643, 0.3274, 0.1528], ["Ta", "2i", 0.4138, 0.1752, 0.8482], ["Sb", "2i", 0.2981, 0.7424, 0.4991], ["O", "2i", 0.0945, 0.9244, 0.7772], ["O", "2i", 0.1741, 0.4311, 0.7743], ["O", "2i", 0.2214, 0.6527, 0.0606], ["O", "2i", 0.3424, 0.1514, 0.063], ["O", "2i", 0.3502, 0.4161, 0.3625], ["O", "2i", 0.4863, 0.0865, 0.6365]], "relaxed_in": "r²SCAN", "starting_structure": "a calculated one from the Materials Project"}, "values": {"bulk_modulus_GPa": 120, "shear_modulus_GPa": 68.3, "young_modulus_GPa": 172, "poisson_ratio": 0.26, "elastically_stable": true, "elastic_constants_GPa": {"C11": 219, "C12": 82.2, "C13": 92.7, "C22": 208, "C23": 60.0, "C33": 228, "C44": 67.1, "C55": 68.5, "C66": 79.5, "C14": -0.5, "C15": 3.6, "C16": -2.7, "C24": 32.7, "C25": 1.4, "C26": -4.8, "C34": 33.0, "C35": -1.0, "C36": -4.5, "C45": -0.3, "C46": 1.5, "C56": 5.5}, "density_g_per_cm3": 6.71, "hydrostatic_bulk_modulus_GPa": 115, "bulk_modulus_bounds_GPa": [115, 125], "shear_modulus_bounds_GPa": [65.5, 71.0], "universal_anisotropy_index": 0.5, "bulk_over_shear_modulus": 1.76, "young_moduli_along_x_y_z_GPa": [156, 160, 171], "linear_compressibilities_along_x_y_z_per_TPa": [1.84, 3.71, 3.16], "longitudinal_sound_speed_km_per_s": 5.61, "transverse_sound_speed_km_per_s": 3.19, "mean_sound_speed_km_per_s": 3.55, "debye_temperature_K": 458, "minimum_lattice_thermal_conductivity_W_per_m_K": 1.3}, "ground_state": {"method": "r²SCAN", "program": "dft", "energy_above_hull_meV_per_atom": 8, "magnetic_order": "none"}, "run_times": {"this_property": ["r²SCAN relaxation in a fixed cell for the elastic constants, 13 runs (18 atoms, 90 k-points): from 12 s (2 steps) to 30 s (7 steps) on 16 vCPUs (AMD EPYC), summing to 5.1 min."]}}